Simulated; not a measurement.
{"formula": "Ti2GeC", "space_group": "P6_3/mmc", "property": "sound speeds, the Debye temperature, and rough estimates of the thermal conductivity", "method": {"name": "Christoffel's equation for sound, starting from the crystal as relaxed in PBEsol", "program": "dft", "run_in": "PBEsol", "by_quantity": ["Debye temperature, longitudinal speed of sound, transverse speed of sound: PBEsol, from the elastic constants"], "in_general": "The elastic constants, from strained cells in the ground state's own method, give the speeds and the Debye temperature. Cahill's model gives the conductivity of a glass, and Slack's formula a rough one for the crystal, with no scattering calculated and the anharmonicity guessed from Poisson's ratio. In our test on 51 measured crystals, with r²SCAN's elastic constants, Slack's was typically off by a factor of 2.6, either way. The ground state's own program gives the stresses. Our own scripts fit the elastic constants to them, and apply the published formulas."}, "values": {"longitudinal_sound_speed_of_a_polycrystal_in_km/s": 7.49, "shear_sound_speed_of_a_polycrystal_in_km/s": 4.48, "Debye_mean_of_the_sound_speeds_in_km/s": 4.95, "highest_sound_speed_in_any_direction_in_km/s": 7.65, "lowest_sound_speed_in_any_direction_in_km/s": 4.19, "acoustic_impedance_of_a_polycrystal_in_MRayl": 43.1, "Debye_temperature_from_the_elastic_constants_in_K": 627, "least_lattice_thermal_conductivity_at_300_K_by_Cahill's_model_in_W/(m_K)": 1.3, "lattice_thermal_conductivity_at_300_K_by_Slack's_formula_in_W/(m_K)": null}, "structure": {"cell": {"a": 3.052, "c": 12.892}, "sites": [["Ti", "4f", "1/3", "2/3", 0.5892], ["Ge", "2c", "1/3", "2/3", 0.25], ["C", "2a", 0, 0, 0]], "relaxed_in": "PBEsol", "starting_structure": "a calculated one from the Materials Project"}, "notes_on_the_results": {"notes": ["Sound, from the elastic constants by the DFT code's PBEsol: in a polycrystal 7.49 km/s lengthwise and 4.48 in shear, from a bulk modulus of 169 GPa, a shear modulus of 116 GPa and a density of 5.76 g/cm³. Its acoustic impedance is 43.1 MRayl.", "The three waves' speeds in km/s are 7.32, 4.74 and 4.42 along a; 7.34, 4.74 and 4.74 along c. Over all directions they range from 4.19 to 7.65.", "Debye temperature: 627 K, from a mean speed of 4.95 km/s, which is over the single crystal's directions and weights the slowest waves most.", "Cahill's model gives 1.30 W/(m K) at 300 K for the conductivity that its lattice would have as a glass, which is roughly the least that it could have.", "In PBEsol it is a metal, whose electrons carry and scatter heat, so Slack's estimate is left out."]}, "run_times": {"this_calculation": ["PBEsol relaxation in a fixed cell for the elastic constants, 4 runs (8 atoms, 2,904 k-points): from 7 s (3 steps) to 45 s (5 steps) on 16 vCPUs, summing to 1.7 min."]}}